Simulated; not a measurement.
{"formula": "Ca3PdAl3", "space_group": "C2/m", "property": "optical response and colour of a metal", "method": {"name": "r²SCAN", "program": "dft", "known_error": "In our tests on 21 metals, its reflectance near 633 nm missed the measured one by 4 percentage points in the median, but by 19 to 28 in copper, TiN and AuAl₂, and in an earlier test by 38 in VN."}, "notes": ["The spectrum is that of independent particles, without local fields or spin–orbit coupling. The free electrons' damping isn't calculated, but taken as 0.1 eV. The transitions between bands are smeared by 0.1 eV, and their lifetimes, which would smooth peaks and dips, are left out.", "A reflectance is a flat surface's at normal incidence, and the colour is that of its mirror reflection in daylight. They and ε are means over polarisations. The film is free-standing and has that mean ε, and the sunlight is AM1.5G. The sphere is far smaller than the wavelength, and a value for a range is a mean over photon energy.", "The lowest plasmon is taken as the first energy at which ε₁ rises through zero with an ε₂ under 2, or under 5 if that zero is sharp. The strongest peak of energy loss can lie far higher. Over 8 eV ε₁ often grazes zero, so the plasmon can be many eV wide, and another zero could have counted. Its energy hasn't been tested against measurement."], "structure": {"cell": {"a": 11.526, "b": 4.123, "c": 15.475, "beta": 108.1}, "sites": [["Ca", "4i", 0.0089, 0, 0.3864], ["Ca", "4i", 0.1177, 0, 0.9227], ["Ca", "4i", 0.2467, 0, 0.2346], ["Pd", "4i", 0.2775, 0, 0.6193], ["Al", "4i", 0.3146, 0, 0.4631], ["Al", "4i", 0.4031, 0, 0.9224], ["Al", "4i", 0.4638, 0, 0.7655]], "relaxed_in": "r²SCAN", "starting_structure": "a calculated one from the Alexandria database"}, "values": {"unscreened_plasma_energy_of_free_electrons_eV": 3.63, "least_unscreened_plasma_energy_over_polarisations_eV": 2.22, "polarisation_of_plasmon_and_onset": "in the direction in which the crystal conducts best", "lowest_plasmon_eV": 11.61, "interband_onset_eV": null, "reflectance_percent": {"450 nm": 60, "550 nm": 66, "633 nm": 67, "650 nm": 68}, "permittivity_at_633_nm": {"ε1": -9.9, "ε2": 12}, "interband_ε2": {"0.5 eV": 58, "0.75 eV": 40, "1 eV": 32, "1.25 eV": 26, "1.5 eV": 24, "2 eV": 12, "3 eV": 4.7, "5 eV": 4.5}, "plasmonic_quality_−ε1/ε2_at_633_nm": 0.8, "colour_CIELAB": {"L*": 85, "a*": 0, "b*": 5, "C*": 5}, "sunlight_absorbed_by_an_opaque_piece_percent": 33, "daylight_through_a_10_nm_film_percent": 37, "width_of_hyperbolic_range_eV": 0.0, "absorption_of_a_small_sphere_in_water_um2_per_um3": {"400 to 700 nm": 33, "700 to 1350 nm": 4.3}, "mean_interband_ε2_from_800_to_2500_nm": 34}, "ground_state": {"method": "r²SCAN", "program": "dft", "energy_above_hull_meV_per_atom": 66, "magnetic_order": "none"}, "notes_on_the_results": {"notes": ["The free electrons' plasma energy is 3.63 eV (5.3 along b, 2.5 at 48° from a and 2.2 at 30° from c). The plasmon is given for light polarised in the direction in which the crystal conducts best. With the transitions between bands, the lowest plasmon lies at 11.61 eV, where that polarisation's ε₁ rises through zero and ε₂, with the free electrons' part, is 0.47.", "For light polarised in the direction in which the crystal conducts best, the ε₂ of the transitions between bands is already over 1 at 0.3 eV, the lowest energy that is looked at, so no onset is given. A clear window, in which it stays under 1 just above the plasmon, is looked for only where the plasmon lies under 5 eV.", "At 633 nm, by axis, ε is −15 + 14i nearly perpendicular to the ab plane, −10 + 7.6i along b and −5.1 + 16i at 7° from a. Depending on the polarisation, the reflectance runs from 57 to 73%, a contrast of 15 points by the unrounded values.", "Between 0.5 and 5 eV, a small sphere of it in water absorbs with its most prominent peak at 3.16 eV, where its cross-section for each volume is 79 μm² per μm³ and ε is −3.2 + 3.5i for the polarisation that absorbs most. The sphere's plasmon needs ε₁ near −3.5 and a small ε₂.", "From 0.53 eV to 1.43 eV, ε₁ is negative for one polarisation and positive for another, and that is the widest of several such stretches. But to count as hyperbolic it has to be larger in size than ε₂ in both, and no such range is 0.05 eV wide. Within that stretch it comes nearest at 0.92 eV, where ε is −50 + 28i along b and 10 + 29i at 17° from a."]}, "run_times": {"this_property": ["r²SCAN single point with independent-particle optics (14 atoms, 225 k-points, 197 bands, k·p interpolation between the k-points): 1.8 min on 16 vCPUs (AMD EPYC)."]}}